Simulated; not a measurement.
{"formula": "TlSn5Br12", "space_group": "C2/m", "property": "band gap", "method": {"name": "HSE06, without phonons or spin–orbit coupling", "program": "The DFT code, with its own PAW data", "known_error": "We have no test on such magnets, and in our tests on 44 magnetic insulators of 3d metals HSE06 missed the measured gap by 0.7 eV on average."}, "notes": ["Spin–orbit coupling, which is left out, may narrow or close this gap.", "In our tests on 202 insulators with thallium, it took 0.15 eV off the gap in the median, and up to 1.0.", "HSE06 with spin–orbit coupling isn't set up here for magnets.", "The remaining notes are on the crystal's structure and ground state.", "Without a U, r²SCAN+rVV10 can turn an insulating oxide or halide with moments into a metal.", "r²SCAN+rVV10 can give a metal moments that are too large, or that the real one lacks, and can choose the wrong order."], "caution": "The crystal's structure or ground state is in some doubt; see the notes after the results.", "structure": {"cell": {"a": 7.566, "b": 13.084, "c": 12.626, "beta": 101.56}, "sites": [["Tl", "2a", 0, 0, 0], ["Sn", "2d", 0, 0.5, 0.5], ["Sn", "4g", 0, 0.3338, 0], ["Sn", "4h", 0, 0.1654, 0.5], ["Br", "4i", 0.1241, 0, 0.3642], ["Br", "4i", 0.3298, 0, 0.8663], ["Br", "8j", 0.1223, 0.3321, 0.3703], ["Br", "8j", 0.232, 0.1882, 0.1323]], "relaxed_in": "r²SCAN+rVV10", "starting_structure": "a calculated one from the Alexandria database"}, "values": {"band_gap_eV": 0.23, "gap_type": null, "least_direct_gap_eV": null, "band_gap_with_spin_orbit_eV": null, "sizes_of_the_largest_moments_within_atomic_spheres_μB": {"Sn": 0.2, "Br": 0.11}}, "ground_state": {"method": "r²SCAN+rVV10", "program": "dft", "energy_above_hull_meV_per_atom": 92, "band_gap_eV": 0.0, "band_gap_with_spin_orbit_eV": 0.0, "magnetic_order": "ferromagnetic", "kind_of_order_is_decided_in_this_method": false}, "notes_on_the_results": {"notes": ["By itself the majority spin has a gap of 2.39 eV, and the minority spin one of 0.23.", "The band edges were sought over the whole zone, but the least direct gap wasn't.", "HSE06's state is the lowest that the DFT code found in a search among other orbitals, spin states and valences, in the ground state's cell and magnetic order.", "It lies 0.5 meV per atom below the state that HSE06 reaches without a search, which over the whole zone has no gap, or one under 0.05 eV.", "So the result hangs on a very small difference in energy.", "Atoms of Sn whose moments are alike in size in r²SCAN+rVV10, at about 0.11 μB, have from 0.04 to 0.20 μB in it.", "Its electrons have less symmetry than the structure, which wasn't relaxed in that state.", "A distortion would probably widen the gap.", "The search can miss a lower state, and doesn't try orders of the charges or orbitals that need a larger cell.", "The gap is from a k-mesh of 24 points, and is 1% narrower on one of 96.", "The remaining notes are on the crystal's structure and ground state.", "The magnetic order is undecided, since the lowest states are too close to rank with confidence.", "The ground state's Fermi level lies about 0.2 eV below a gap of about 1.6 eV, with 1 hole between them for every 18 atoms."]}, "run_times": {"this_property": ["HSE06 single point (18 atoms, 24 k-points, spin-polarised): 5.5 min on 16 vCPUs (Intel Xeon).", "HSE06 search for a lower state of the electrons (18 atoms, 24 k-points, spin-polarised): 19 min on 16 vCPUs (Intel Xeon).", "HSE06 single point with a search for the band edges (18 atoms, 24 k-points, spin-polarised): 1.7 min on 16 vCPUs (Intel Xeon).", "HSE06 single point with a search for the band edges, on a denser k-mesh (18 atoms, 96 k-points, spin-polarised): 5.8 min on 16 vCPUs (Intel Xeon).", "HSE06 single point, repeated for the band edges of the state without a search (18 atoms, 24 k-points, spin-polarised): 50 s on 16 vCPUs (Intel Xeon).", "HSE06 single point for the band edges of the state without a search (18 atoms, 24 k-points, spin-polarised): 65 s on 16 vCPUs (Intel Xeon).", "Together these used 8.9 vCPU-hours."]}}